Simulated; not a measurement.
{"formula": "Cr3RhB3", "space_group": "Cmcm", "property": "magnetic ground state among collinear orders", "method": {"name": "r²SCAN", "program": "dft", "known_error": "On metals of V to Ni other than oxides and halides in our tests, it told rightly whether a magnet has a net moment or is an antiferromagnet in 82 of 96, made strong magnets' net moments 14% too large on average, and gave moments to 13 of 22 that have no magnetic order. Its competing phases and elements may have used any of our builds. Put on one zero, their energies agreed within 0.13 meV per atom in nine of ten, but about one magnetic run in fifty ended in another state."}, "notes": ["The moments are spins alone, and a site's is that within a sphere whose radius is about 0.4 of its atom's shortest bond.", "A label such as Cr1 counts that element's sites, in the structure's order.", "r²SCAN puts the magnetic metals Cr, Fe and Co too low in energy beside many of their compounds, so one that has been made can seem unstable, most of all where that element is among its competing phases.", "Plain r²SCAN's moments in the antiferromagnetic metals that we tested were about right where the measured ones are large, but 1 to 2 μB too high where those are about 2 μB or less. Plain r²SCAN also gives moments, small or large, to many metals that have no magnetic order."], "caution": "Some of these results are doubtful; see the notes after them.", "structure": {"cell": {"a": 2.982, "b": 8.331, "c": 11.006}, "sites": [["Cr", "4c", 0, -0.0003, 0.25], ["Cr", "8f", 0, 0.2858, 0.1165], ["Rh", "4a", 0, 0, 0], ["B", "4c", 0, 0.7096, 0.25], ["B", "8f", 0, 0.4088, 0.619]], "relaxed_in": "r²SCAN", "starting_structure": "a guess, made by putting other elements into a known structure and scaling its cell"}, "values": {"magnetic_order": "antiferromagnetic", "kind_of_order_is_decided_in_this_method": true, "net_moment_μB_per_formula_unit": 0.0, "site_moments_μB": {"Cr1": [1.44, -1.44], "Cr2": [2.03, -2.03], "B1": [0.03, -0.03]}, "list_of_orders": [{"order": "spins opposed in all of the Cr2–Cr2 pairs at 2.97 Å, 3/4 at 3.05 Å, none at 4.25 Å, all at 4.30 Å and half at 4.32 Å (2.2 μB on only 2/3 of the Cr)", "energy_meV_per_magnetic_atom": -56}, {"order": "spins opposed in all of the Cr1–Cr2 pairs at 2.72 Å, half at 2.76 Å, none of the Cr2–Cr2 pairs at 2.97 Å, 3/4 at 3.05 Å, all at 4.25 Å, all at 4.30 Å and half at 4.32 Å", "energy_meV_per_magnetic_atom": -54}, {"order": "the ground state's order (spins opposed in all of the Cr1–Cr2 pairs at 2.72 Å, all at 2.76 Å, none of the Cr2–Cr2 pairs at 2.97 Å, half at 3.05 Å, none at 4.25 Å, all at 4.30 Å and none at 4.32 Å)", "energy_meV_per_magnetic_atom": -46}, {"order": "spins opposed in all of the Cr1–Cr2 pairs at 2.72 Å, all at 2.76 Å, none of the Cr2–Cr2 pairs at 2.97 Å, none at 3.05 Å, none at 4.25 Å, none at 4.30 Å and none at 4.32 Å", "energy_meV_per_magnetic_atom": 0}]}, "ground_state": {"method": "r²SCAN", "program": "dft", "energy_above_hull_meV_per_atom": 110}, "notes_on_the_results": {"notes": ["By their coarse meshes of k-points, the list's energies can be several meV off.", "Spins are opposed in all of the Cr1–Cr2 pairs at 2.75 Å and in all at 2.80 Å. The spins form alternating (001) layers, 1.5 to 2.6 Å apart.", "This is the lowest state found from 44 collinear starts. The list's distances and energies, per Cr, are from rougher runs with fewer k-points, on one structure close to the final one. With the two compared states relaxed and with the full k-points, this state lies 39 meV per Cr below the state that parallel spins led to. The order that is lowest in the list ends 9.3 meV per Cr above this one. Some spins of a parallel start turned over by themselves, so there is no relaxed parallel state to compare with. The list leaves out further states, from −20 up."]}}